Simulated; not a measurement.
{"formula": "Li4Ti3S8", "space_group": "R-3m", "property": "spin–orbit splittings at the band edges", "method": {"name": "r²SCAN with spin–orbit coupling", "program": "dft", "known_error": "In our tests on 11 semiconductors with no atom heavier than tellurium, r²SCAN's split-off energies were typically 5% under the measured ones (in Carrier and Wei, arXiv:cond-mat/0403409), while its gaps are usually too narrow, and its spin splittings have had only one test against measurement (Sakano et al., arXiv:1205.3005)."}, "notes": ["The bands, and so the gap, were made self-consistent with spin–orbit coupling, with no atom moved.", "The crystal has an inversion, which with time reversal keeps every level twofold, so no band's spins are split."], "caution": "The crystal's structure or ground state is in some doubt; see the notes after the results.", "values": {"r²SCAN_gap_without_the_coupling_eV": 0.46, "r²SCAN_gap_with_the_coupling_eV": 0.42, "valence_top_at": "Γ", "conduction_bottom_at": "Γ", "valence_spin_splitting_meV": 0, "valence_spin_splitting_coefficient_α_eV_Å": 0, "conduction_spin_splitting_meV": 0, "conduction_spin_splitting_coefficient_α_eV_Å": 0}, "structure": {"cell": {"a": 7.039, "c": 19.112}, "sites": [["Li", "3a", 0, 0, 0], ["Li", "3b", 0, 0, 0.5], ["Li", "6c", 0, 0, 0.3635], ["Ti", "9d", 0.5, 0, 0.5], ["S", "6c", 0, 0, 0.2384], ["S", "18h", 0.1597, 0.8403, 0.0939]], "relaxed_in": "r²SCAN", "starting_structure": "a calculated one from the Alexandria database"}, "ground_state": {"method": "r²SCAN", "program": "dft", "energy_above_hull_meV_per_atom": 36, "magnetic_order": "none"}, "notes_on_the_results": {"notes": ["Without the coupling, the conduction edge at Γ has three levels within 207 meV. With it, the second pair of levels there lies under 1 meV higher than the first, and the third 208 meV higher. The closest fit to one threefold level has a split-off energy of 1.2 meV. That doesn't count as a value, since unrelated levels can fit so small an energy by chance.", "Without the coupling, the valence edge isn't a threefold level that lies clear of the other bands, so it gets no split-off energy.", "The remaining notes are on the crystal's structure and ground state.", "In r²SCAN, a gap as narrow as this crystal's is often half the real one, or less."]}, "run_times": {"this_property": ["r²SCAN+SOC single point with band energies (15 atoms, 4×4×4 k-mesh, with a search for the band edges over many further k-points): 9 s on 16 vCPUs (Intel Xeon)."]}}